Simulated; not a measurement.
{"formula": "La5InGe2", "space_group": "I4/mcm", "property": "Bader charges", "method": {"name": "r²SCAN, with Bader's analysis of the density", "program": "our DFT code", "known_error": "In our tests on over 100 crystals, our DFT code's and VASP's mean charges of an element differed by 0.01 e in the median, and by about 0.3 e at most, in perchlorates, where our DFT code's match a calculation with all the electrons."}, "notes": ["Sites are numbered by element in the order of the structure's list, and are given only where an element's atoms differ by 0.05 e or more.", "A Bader charge is not an oxidation state: in a salt it's usually smaller, and in an alloy it also counts how the atoms share the space.", "Our own script averages the atoms' charges, and gives any maximum of the density on a bond between two like atoms of a non-metal or metalloid to those atoms.", "Electrons between the atoms, as in an electride, count as an atom's unless the density has a maximum there."], "caution": "The crystal's structure or ground state is in some doubt; see the notes after the results.", "values": {"mean_charges_e": {"La": 1.15, "In": -2.08, "Ge": -1.83}, "charges_of_unlike_sites_e": {"La1": 1.23, "La2": 1.13}, "mean_basin_volumes_Å3": {"La": 28.3, "In": 46.7, "Ge": 33.3}}, "structure": {"cell": {"a": 8.364, "c": 14.584}, "sites": [["La", "4c", 0, 0, 0], ["La", "16l", 0.1611, 0.6611, 0.1393], ["In", "4a", 0, 0, 0.25], ["Ge", "8h", 0.3549, 0.8549, 0]], "relaxed_in": "r²SCAN", "starting_structure": "a calculated one from the Alexandria database"}, "ground_state": {"method": "r²SCAN", "program": "our DFT code", "energy_above_hull_meV_per_atom": 21, "magnetic_order": "ferromagnetic", "kind_of_order_is_decided_in_this_method": false}, "notes_on_the_results": {"notes": ["The remaining notes are on the crystal's structure and ground state.", "DFT often gives a metal weak moments that the real one lacks, so this one's may not be real."]}, "run_times": {"this_property": ["Our DFT code, r²SCAN single point with Bader charges, 2 runs (16 atoms, 200 k-points, spin-polarised): 59 s to 2.3 min each on 16 vCPUs (AMD EPYC)."]}}